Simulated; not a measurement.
{"formula": "Al6Ge5", "space_group": "R-3c", "property": "refractive index and optical absorption", "method": {"name": "r²SCAN by independent particles, moved to HSE06's gap, without excitons, local fields, phonons or spin–orbit coupling", "program": "dft", "known_error": "In our tests on 54 crystals with direct gaps over 1.2 eV, it missed the refractive index measured below the gap by 3% on average, while Abbe numbers were about a quarter too high, and absorption near the edge was often only half the measured."}, "notes": ["Coordinates of k are in the reciprocal axes of the conventional cell."], "values": {"refractive_index_at_long_wavelengths": 5.05, "electronic_permittivity": 25.5, "refractive_index_at_589_nm": 6.61, "refractive_index_at_589_nm_by_polarisation": {"across c": 6.54, "along c": 6.77}, "birefringence_at_long_wavelengths": 0.331, "birefringence_at_589_nm": 0.225, "abbe_number": null, "onset_of_direct_absorption_at_1_per_μm_eV": 1.3, "onset_above_band_gap_eV": 0.47, "onset_of_direct_absorption_at_10_per_μm_eV": 1.42, "direct_absorption_at_589_nm_per_μm": 79, "efficiency_of_an_ideal_solar_cell_0.5_μm_thick_by_direct_absorption_percent": 19.5}, "structure": {"cell": {"a": 11.455, "c": 11.666}, "sites": [["Al", "36f", 0.0763, 0.2389, 0.4091], ["Ge", "12c", 0, 0, 0.1436], ["Ge", "18e", 0.35, 0, 0.25]], "relaxed_in": "r²SCAN", "starting_structure": "a calculated one from the Materials Project"}, "ground_state": {"method": "r²SCAN", "program": "dft", "energy_above_hull_meV_per_atom": 47, "magnetic_order": "none"}, "notes_on_the_results": {"notes": ["Every transition is moved up by 0.16 eV, which makes the least direct gap 1.12 eV, as in HSE06. The band gap in HSE06 is 0.83 eV, and without phonons nothing is absorbed between the two.", "The transition across r²SCAN's least direct gap, at a point near k = (0, 0.13, 0.21), is weak: its Kane energy 2|p|²/m is 0.16 eV, as a mean over polarisations (0.24 across c and 0.00 along c). The first transition at that point whose mean Kane energy is 1 eV or more lies 0.36 eV higher.", "Some polarisation reaches 1 per μm at 1.18 eV, and at 1.30 eV all of them do, a spread of 0.12 eV. By axis, it is first reached at 1.18 eV across c and 1.30 eV along c.", "Up to 8 eV, the mean ε₂, smoothed, has a peak of 44 at 2.2 eV.", "Light of 589 nm lies above the direct gap, so the index there is the real part of a complex one, which we haven't tested and which can change fast with the wavelength. The mean index doesn't rise from 656 nm to 486, where it is 7.09 and 5.29, so it has no Abbe number.", "Sunlight (AM1.5G) offers 52.8 mA/cm² above the band gap of 0.83 eV, of which a film 500 nm thick on a mirror, with no reflection at its front, absorbs 39.3. With only the radiative loss of a perfect absorber with that gap, a film's efficiency would be 19.5%.", "The onsets share the error of HSE06's gap. In our tests on 27 semiconductors to which it gave under 1 eV, HSE06 missed the measured gap by 0.2 eV on average.", "The remaining notes are on the crystal's structure and ground state.", "At its size, the gap in r²SCAN is typically 20 to 40% too narrow, by our tests, and can be under half the real one."]}, "run_times": {"this_property": ["HSE06 single point with band energies (22 atoms, 54 k-points, bands at 6 k-points): 5.9 min on 16 vCPUs (Intel Xeon).", "r²SCAN single point with independent-particle optics, 2 runs (22 atoms, 108 k-points): 25 s (1 k-point for the optics, 31 empty bands) and 15 min (85 empty bands) on 4 vCPUs (AMD EPYC).", "Together these used 2.6 vCPU-hours."]}}